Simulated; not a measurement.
{"formula": "BaPdSi3", "space_group": "I4mm", "property": "optical response and colour of a metal", "method": {"name": "r²SCAN", "program": "dft", "known_error": "In our tests on 21 metals, its reflectance near 633 nm missed the measured one by 4 percentage points in the median, but by 19 to 28 in copper, TiN and AuAl₂, and in an earlier test by 38 in VN."}, "notes": ["The spectrum is that of independent particles, without local fields or spin–orbit coupling. The free electrons' damping isn't calculated, but taken as 0.1 eV. The transitions between bands are smeared by 0.1 eV, and their lifetimes, which would smooth peaks and dips, are left out.", "A reflectance is a flat surface's at normal incidence, and the colour is that of its mirror reflection in daylight. They and ε are means over polarisations. The film is free-standing and has that mean ε, and the sunlight is AM1.5G. The sphere is far smaller than the wavelength, and a value for a range is a mean over photon energy. The dip is the lowest clear local minimum from 390 to 750 nm, and its place is only rough.", "The lowest plasmon is taken as the first energy at which ε₁ rises through zero with an ε₂ under 2, or under 5 if that zero is sharp. The strongest peak of energy loss can lie far higher. Over 8 eV ε₁ often grazes zero, so the plasmon can be many eV wide, and another zero could have counted. Its energy hasn't been tested against measurement."], "structure": {"cell": {"a": 4.408, "c": 10.272}, "sites": [["Ba", "2a", 0, 0, 0], ["Pd", "2a", 0, 0, 0.3532], ["Si", "2a", 0, 0, 0.6144], ["Si", "4b", 0, 0.5, 0.2455]], "relaxed_in": "r²SCAN", "starting_structure": "a calculated one from the Materials Project"}, "values": {"unscreened_plasma_energy_of_free_electrons_eV": 5.01, "least_unscreened_plasma_energy_over_polarisations_eV": 3.62, "polarisation_of_plasmon_and_onset": "across c", "lowest_plasmon_eV": 13.81, "interband_onset_eV": null, "reflectance_percent": {"450 nm": 48, "550 nm": 45, "633 nm": 45, "650 nm": 46}, "permittivity_at_633_nm": {"ε1": 1.4, "ε2": 12}, "dip_in_reflectance": {"wavelength_nm": 560, "reflectance_percent": 44}, "interband_ε2": {"0.5 eV": 58, "0.75 eV": 39, "1 eV": 36, "1.25 eV": 22, "1.5 eV": 13, "2 eV": 12, "3 eV": 18, "5 eV": 7.5}, "colour_CIELAB": {"L*": 73, "a*": 1, "b*": -3, "C*": 3}, "sunlight_absorbed_by_an_opaque_piece_percent": 43, "daylight_through_a_10_nm_film_percent": 32, "width_of_hyperbolic_range_eV": 0.0, "absorption_of_a_small_sphere_in_water_um2_per_um3": {"400 to 700 nm": 14, "700 to 1350 nm": 6.3}, "mean_interband_ε2_from_800_to_2500_nm": 32}, "ground_state": {"method": "r²SCAN", "program": "dft", "energy_above_hull_meV_per_atom": 28, "magnetic_order": "none"}, "notes_on_the_results": {"notes": ["The free electrons' plasma energy is 5.01 eV (5.6 across c and 3.6 along c). The plasmon is given for light polarised across c, where the crystal conducts best. That polarisation's ε₁ first rises through zero at 2.19 eV, but with an ε₂ of 15 that is too damped to count as a plasmon. The lowest zero that is sharp, or has little loss, is the plasmon at 13.81 eV.", "Up to 8 eV, the mean ε₂ of the transitions between bands has local peaks of 59 at 0.5 eV and 18 at 3.0 eV. For light polarised across c, the ε₂ of the transitions between bands is already over 1 at 0.3 eV, the lowest energy that is looked at, so no onset is given. A clear window, in which it stays under 1 just above the plasmon, is looked for only where the plasmon lies under 5 eV.", "At 633 nm, by axis, ε is −1.9 + 13i across c and 7.8 + 10i along c. Depending on the polarisation, it reflects 50% across c and 36% along c, a contrast of 14 points.", "The absorption of a small sphere of it in water has no strong, clear peak between 0.5 and 5 eV, but rises to 72 μm² per μm³ by 5 eV. The sphere's plasmon needs ε₁ near −3.5 and a small ε₂.", "From 0.95 eV to 2.18 eV, ε₁ is negative for one polarisation and positive for another, and that is the widest of several such stretches. But to count as hyperbolic it has to be larger in size than ε₂ in both, and no such range is 0.05 eV wide. Within that stretch it comes nearest at 1.70 eV, where ε is −8.6 + 13i across c and 6.1 + 9.1i along c."]}, "run_times": {"this_property": ["r²SCAN single point with independent-particle optics (5 atoms, 600 k-points, 40 empty bands): 3.5 min on 4 vCPUs (AMD EPYC)."]}}